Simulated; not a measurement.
{"formula": "Pd(NH3)4Cl2·4NH3", "space_group": "P2_1/c", "property": "refractive index and optical absorption", "method": {"name": "r²SCAN+rVV10 by independent particles, moved to HSE06's gap, without excitons, local fields, phonons or spin–orbit coupling", "program": "dft", "known_error": "In our tests on three crystals of molecules or rare-gas atoms the refractive index was 6 to 9% too high, partly because their relaxed cells are denser than the measured ones."}, "notes": ["If this gap lies between the filled and the empty d levels of Pd, excitations within that shell can absorb light far below it.", "The onsets rest on HSE06's gap, which is too narrow in such crystals, and leave out excitons, which lower a real edge and so take back much of that error, or reverse it. In our two tests, that gap lay 0.3 and 0.4 eV above the measured edge of absorption.", "The remaining notes are on the crystal's structure and ground state.", "In a crystal of molecules, the gap in r²SCAN+rVV10 was typically 35 to 45% narrower than by G₀W₀ in our tests."], "values": {"refractive_index_at_long_wavelengths": 1.58, "electronic_permittivity": 2.48, "refractive_index_at_589_nm": 1.59, "refractive_index_at_589_nm_by_polarisation": {"at 4° from a": 1.58, "along b": 1.59, "nearly perpendicular to the ab plane": 1.6}, "birefringence_at_long_wavelengths": 0.021, "birefringence_at_589_nm": 0.023, "abbe_number": 50, "onset_of_direct_absorption_at_1_per_μm_eV": 5.82, "onset_above_band_gap_eV": 0.53, "onset_of_direct_absorption_at_10_per_μm_eV": 6.39, "direct_absorption_at_589_nm_per_μm": 0, "efficiency_of_an_ideal_solar_cell_0.5_μm_thick_by_direct_absorption_percent": 0.0}, "structure": {"cell": {"a": 7.618, "b": 10.022, "c": 10.541, "beta": 127}, "sites": [["Pd", "2a", 0, 0, 0], ["N", "4e", 0.1, 0.1629, 0.9402], ["N", "4e", 0.1813, 0.5769, 0.9589], ["N", "4e", 0.2612, 0.0209, 0.2343], ["N", "4e", 0.2895, 0.6795, 0.3062], ["H", "4e", 0.0229, 0.6088, 0.8977], ["H", "4e", 0.0321, 0.7181, 0.6516], ["H", "4e", 0.1924, 0.2254, 0.0355], ["H", "4e", 0.1945, 0.1363, 0.9053], ["H", "4e", 0.2036, 0.5042, 0.0346], ["H", "4e", 0.233, 0.517, 0.8123], ["H", "4e", 0.2779, 0.6549, 0.0273], ["H", "4e", 0.29, 0.5815, 0.281], ["H", "4e", 0.3047, 0.119, 0.2625], ["H", "4e", 0.3568, 0.6814, 0.4239], ["H", "4e", 0.3905, 0.5292, 0.7506], ["H", "4e", 0.3998, 0.7253, 0.2959], ["Cl", "4e", 0.38, 0.343, 0.2768]], "relaxed_in": "r²SCAN+rVV10", "starting_structure": "a measured one from the Crystallography Open Database"}, "ground_state": {"method": "r²SCAN+rVV10", "program": "dft", "energy_above_hull_meV_per_atom": 0, "magnetic_order": "none"}, "notes_on_the_results": {"notes": ["Every transition is moved up by 1.56 eV, which makes the least direct gap 5.30 eV, as in HSE06. That is also its band gap, to within 0.02 eV.", "The transition across r²SCAN+rVV10's least direct gap, at Γ, is forbidden or nearly so: its Kane energy 2|p|²/m is under 0.01 eV. The first transition at that point whose mean Kane energy is 1 eV or more lies 1.68 eV higher.", "Direct absorption that is under 1 per μm, but can still matter in a thick piece, begins at the least direct gap of 5.30 eV.", "Some polarisation reaches 1 per μm at 5.78 eV, and at 6.22 eV all of them do, a spread of 0.44 eV. The first polarisation lies at 12° from a and the last at 14° from a, 2° apart. In between, the strongest absorption falls back to 0.81 per μm, at 5.88 eV.", "Up to 12 eV, the mean ε₂, smoothed by 0.1 eV, has peaks of 0.77 at 6.8 eV, 4.7 at 8.2 eV and 2.3 at 11.2 eV."]}, "run_times": {"this_property": ["HSE06 single point with band energies (70 atoms, 8 k-points, bands at 5 k-points): 18 s on 16 vCPUs (AMD EPYC).", "r²SCAN+rVV10 single point with independent-particle optics (70 atoms, 36 k-points, 267 bands, k·p interpolation between the k-points): 49 s on 16 vCPUs (AMD EPYC).", "r²SCAN+rVV10 single point with independent-particle optics (70 atoms, 36 k-points, 1 k-point for the optics, 113 empty bands): 24 s on 16 vCPUs (AMD EPYC).", "Together these used 24 vCPU-minutes."]}}